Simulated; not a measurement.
{"what": "the O 1s XPS line, atom by atom", "series": ["the O 1s line in this stack, by the atom's bonds and depth, with typical atoms of the commonest and the most unlike bondings"], "stack": "Si₄O₅N₂ on Si(001)", "model": "The clean cell has 236 atoms and is 11.5 × 11.5 Å in the plane. It repeats 18 Å of Si and 11 Å of amorphous Si₄O₅N₂, with no vacuum. In the plane the Si has r²SCAN's lattice constant (a = 5.444 Å). The film is one small, fully bonded network of about 2.4 g/cm³, which stands in for the glass. The channel's atoms with one, two and three bonds to O or N number 4, 4 and 1 at interface 1, and 4, 5 and 3 at interface 2. The cell is one of 48 networks that were annealed by switching bonds under a model of springs, with six H atoms on chosen sorts of site. The learned potential PET-MAD relaxed the lowest, and r²SCAN chose among eight for a low energy, a clean gap, a small field in the channel and a usual density. The cell was aged until 47 anneals and pushes with PET-MAD proposed nothing that r²SCAN put 0.01 eV lower. r²SCAN then relaxed its atoms and its period. A real interface has many local structures, and this is only one.", "method": "XPS binding energies by ΔSCF in VASP 6.6.1, with plane waves to 420 eV and PAW potentials, in the screened hybrid HSE06, the meta-GGA r²SCAN and the GGA PBEsol, each self-consistent. A binding energy is the total energy with one core electron taken from one atom, less the ground state's, with the atoms held. The valence electrons relax about the hole. The hole is spherical and has no spin, and the other core electrons are frozen, so there are no multiplets, spin–orbit splittings, satellites or widths. The structures were relaxed beforehand in our DFT code's HSE06. The runs have the one k-point (¼, ¼, ¼). The electron leaves the cell, and the hole's periodic images are removed by this study's own solution of Komsa and Pasquarello's model, with the layers' calculated optical permittivities. That leaves a lone hole at its nearest interface, with the thick layer on each side going on for ever, and with any layer of under 8.5 Å between them as it is. No layer has free carriers. The PAW files are H, N, O and Si_GW. VASP's warning from BRMIX comes once, as a charged cell's run starts from neutral atoms' densities, and is harmless there. Where mixing didn't settle, a run went on by direct minimisation, and any error from FEXCP is that first try's.", "known_errors": "Against measurements, this study's HSE06 values (r²SCAN's at metals) were off on average by 0.32 eV (28.4%) in 55 shifts of atoms at interfaces or defects (with the right sign in 50 of the 51 of 0.3 eV or more), 0.33 eV (12.1%) in 16 shifts between layers (with the right sign in 16 of the 16 of 0.3 eV or more) and 0.42 eV (42% of a typical shift of 1 eV) in 38 lines counted from another element's or from a metal's Fermi level. Our marks are 25% with nine right signs in ten for each of the first two groups, and 0.5 eV for the third. By those, the first misses. Without GeO₂'s values, whose miss led us to change Ge's PAW file, the first group was 0.29 eV (26.6%) off, and the first misses. 49 more measured values have no calculated one. A measured peak's assignment to a bonding is itself often inferred, and some were measured on another shell, as Ga's and Ge's 3d. Of the shifts in the first two groups, O's 12 were 0.50 eV (32.1%) off. As a test of the frozen core, HSE06's shifts between gas molecules were set against all-electron ΔSCF in PySCF: O 1s was, on average over 15 shifts, 0.02 eV (1%) off. In r²SCAN, a cell of twice the area moved six shifts in three clean stacks by up to 0.04 eV (4% of a shift of 1 eV), and a 4 × 4 mesh of k-points by up to 0.01. A shift between two layers includes this model's interface dipole. Its error can only be judged from the band offsets, which have the functional's own error too.", "conventions": "A shift is positive where the binding energy is higher, and counts from a layer's mean line in the clean stack: O 1s from that of the amorphous Si₄O₅N₂. A mean line is that of the layer's regular inner atoms, with their mean initial state and the mean screening of up to three of them. A shift's initial-state part is that of the core's Kohn–Sham level in the ground state, and its final-state part is the rest, which comes from how the hole is screened. Each binding energy is calculated as a difference from the same line in a gas, and put on an absolute scale by the measured O 1s at 539.9 eV in H₂O (as given in Huang, J. Chem. Theory Comput., 20, 7990, 2024). A shift uses no measured value. The valence edge of Si is its bulk's, at the layer's middle in the clean stack, in each functional's own bands, and a crystal's includes spin–orbit coupling. Its distance from this cell's last filled level is our DFT code's, with r²SCAN's for PBEsol. A measurement from the Fermi level is higher by that level's height over the edge. An IAO charge is an atom's charge in our DFT code's intrinsic atomic orbitals, in HSE06, without the hole. Atoms keep their numbers in the clean stack. A depth counts from the plane that divides two layers, which an interface's own atoms can lie on either side of. Both interfaces are Si(001) under Si₄O₅N₂.", "mean_lines": [{"line": "O 1s", "layer": "amorphous Si₄O₅N₂", "inner_atoms": 17, "of_which_a_hole_counts_in_the_mean": 3, "shift_eV": "the zero", "O 1s binding energy from the valence edge of Si, eV": {"HSE06": 532.01, "r²SCAN": 532.35, "PBEsol": 532.5}, "standard_deviation_of_their_initial_state_shifts_in_PBEsol_eV": 0.14, "slope_of_the_layer's_initial_state_shifts_along_z_in_PBEsol_eV_per_nm": -0.26, "part of the line that is screening by the other layers, in the continuum model, eV": -0.19}], "atoms_with_a_hole": [{"atom": "O218", "place": "4.6 Å into the amorphous Si₄O₅N₂ from interface 1", "bonds_angstrom": {"Si161": 1.62, "Si175": 1.631}, "bond_angles_degrees": [132], "iao_charge": -0.91, "O 1s shift, eV": {"HSE06": -0.01, "r²SCAN": -0.01, "PBEsol": -0.03}, "parts_of_PBEsol's_shift_eV": {"initial_state": 0.02, "final_state": -0.05}}, {"atom": "O190", "place": "5.4 Å into the amorphous Si₄O₅N₂ from interface 1", "bonds_angstrom": {"Si170": 1.618, "Si161": 1.633}, "bond_angles_degrees": [125], "iao_charge": -0.91, "O 1s shift, eV": {"HSE06": -0.07, "r²SCAN": -0.09, "PBEsol": -0.08}, "parts_of_PBEsol's_shift_eV": {"initial_state": -0.11, "final_state": 0.03}}, {"atom": "O209", "place": "4.5 Å into the amorphous Si₄O₅N₂ from interface 2", "bonds_angstrom": {"Si183": 1.631, "Si155": 1.632}, "bond_angles_degrees": [154], "iao_charge": -0.92, "O 1s shift, eV": {"HSE06": 0.14, "r²SCAN": 0.13, "PBEsol": 0.15}, "parts_of_PBEsol's_shift_eV": {"initial_state": 0.13, "final_state": 0.02}}, {"atom": "O233", "place": "0.2 Å into the Si from interface 2", "bonds_angstrom": {"Si172": 1.625, "Si8": 1.675}, "bond_angles_degrees": [124], "iao_charge": -0.91, "O 1s shift, eV": {"HSE06": -1.09, "r²SCAN": -1.12, "PBEsol": -1.06}, "parts_of_PBEsol's_shift_eV": {"initial_state": -0.17, "final_state": -0.89}}], "agreement_of_the_functionals_on_those_shifts": {"margin": 0.1, "all methods": {"on_each_atom's_sign": {"agree": 2, "disagree": 0, "too_close_to_tell": 2}, "on_each_pair's_order": {"agree": 5, "disagree": 0, "too_close_to_tell": 1}}, "r²SCAN against HSE06": {"on_each_atom's_sign": {"agree": 2, "disagree": 0, "too_close_to_tell": 2}, "on_each_pair's_order": {"agree": 5, "disagree": 0, "too_close_to_tell": 1}, "mean_difference": -0.015, "mean_absolute_difference_as_percent_of_the_mean_size": 4.6, "mean_absolute_difference_in_changes_between_atoms_as_percent_of_their_mean_size": 2.7}, "PBEsol against HSE06": {"on_each_atom's_sign": {"agree": 2, "disagree": 0, "too_close_to_tell": 2}, "on_each_pair's_order": {"agree": 5, "disagree": 0, "too_close_to_tell": 1}, "mean_difference": 0.0025, "mean_absolute_difference_as_percent_of_the_mean_size": 5.3, "mean_absolute_difference_in_changes_between_atoms_as_percent_of_their_mean_size": 4.5}}, "PBEsol's initial-state shifts of all the O atoms, with no hole": [{"layer": "amorphous Si₄O₅N₂", "bonded_to": "two Si", "atoms": 54, "mean_eV": -0.01, "range_eV": [-0.43, 0.47]}], "median minutes for one hole on 32 CPUs, with each functional starting from the last one's orbitals": {"PBEsol": 2.4, "r²SCAN": 2.9, "HSE06": 12.1}, "run_times": ["single points of the ground state in VASP, in PBEsol, then r²SCAN, then HSE06 (236 atoms): 1,782 s on 32 vCPUs (AMD EPYC).", "single points with a core hole in VASP, in PBEsol, then r²SCAN, then HSE06, 4 runs (236 atoms): 923 to 1,523 s each on 32 vCPUs (AMD EPYC, Intel Xeon)."]}